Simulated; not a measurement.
{"formula": "Th2Pt4BeSi3", "space_group": "P-4m2", "property": "Bader charges", "method": {"name": "r²SCAN, with Bader's analysis of the density", "program": "our DFT code", "known_error": "In our tests on over 100 crystals, our DFT code's and VASP's mean charges of an element differed by 0.01 e in the median, and by about 0.3 e at most, in perchlorates, where our DFT code's match a calculation with all the electrons."}, "notes": ["Sites are numbered by element in the order of the structure's list, and are given only where an element's atoms differ by 0.05 e or more.", "A Bader charge is not an oxidation state: in a salt it's usually smaller, and in an alloy it also counts how the atoms share the space.", "Our own script averages the atoms' charges, and gives any maximum of the density on a bond between two like atoms of a non-metal or metalloid to those atoms.", "Electrons between the atoms, as in an electride, count as an atom's unless the density has a maximum there.", "The values leave out spin–orbit coupling."], "values": {"mean_charges_e": {"Th": 1.96, "Pt": -1.89, "Be": 1.43, "Si": 0.74}, "charges_of_unlike_sites_e": {"Pt1": -1.34, "Pt2": -1.33, "Pt3": -2.45, "Si1": 0.79, "Si2": 0.71}, "mean_basin_volumes_Å3": {"Th": 20.7, "Pt": 23.8, "Be": 3.2, "Si": 11.8}}, "structure": {"cell": {"a": 4.216, "c": 9.855}, "sites": [["Th", "2g", 0, 0.5, 0.2562], ["Pt", "1a", 0, 0, 0], ["Pt", "1b", 0.5, 0.5, 0], ["Pt", "2g", 0, 0.5, 0.6209], ["Be", "1c", 0.5, 0.5, 0.5], ["Si", "1d", 0, 0, 0.5], ["Si", "2g", 0, 0.5, 0.8657]], "relaxed_in": "r²SCAN", "starting_structure": "a calculated one from the Alexandria database"}, "ground_state": {"method": "r²SCAN", "program": "our DFT code", "energy_above_hull_meV_per_atom": 1, "magnetic_order": "none"}, "run_times": {"this_property": ["Our DFT code, r²SCAN single point with Bader charges (10 atoms, 486 k-points): 61 s on 4 vCPUs (Intel Xeon)."]}}